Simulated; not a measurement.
{"formula": "Na2HfCl6", "space_group": "R-3", "property": "refractive index and optical absorption", "method": {"name": "r²SCAN+rVV10 by independent particles, moved to HSE06's gap, without excitons, local fields, phonons or spin–orbit coupling", "program": "dft", "known_error": "In our tests on 54 crystals with direct gaps over 1.2 eV, it missed the refractive index measured below the gap by 3% on average, while Abbe numbers were about a quarter too high, and absorption near the edge was often only half the measured."}, "notes": ["Local fields would lower the index and the absorption most for light polarised perpendicular to its layers. In our tests on four layered semiconductors, that index less the one within the layers was 0.2 to 0.6 too high, so a large birefringence may be half the real one, and a small one many times too small or of the wrong sign.", "The onsets rest on HSE06's gap, which is too narrow in such halides, and leave out excitons, which lower a real edge and so take back part of that error. In our tests on five, that gap lay from 1.5 eV under the measured edge of absorption to 0.3 above it.", "The remaining notes are on the crystal's structure and ground state.", "The gap of a halide in r²SCAN+rVV10 is typically 25 to 35% too narrow, by our tests."], "caution": "Some of these results are doubtful; see the notes after them.", "structure": {"cell": {"a": 6.774, "c": 17.203}, "sites": [["Na", "6c", 0, 0, 0.3241], ["Hf", "3a", 0, 0, 0], ["Cl", "18f", -0.0168, 0.2889, 0.9182]], "relaxed_in": "r²SCAN+rVV10", "starting_structure": "a calculated one, made by putting other elements into a structure from the Materials Project or the Crystallography Open Database and relaxing it with the learned potential PET-OMat"}, "values": {"refractive_index_at_long_wavelengths": 1.74, "electronic_permittivity": 3.03, "refractive_index_at_589_nm": 1.77, "refractive_index_at_589_nm_by_polarisation": {"across c": 1.78, "along c": 1.76}, "birefringence_at_long_wavelengths": 0.012, "birefringence_at_589_nm": 0.012, "abbe_number": 33, "onset_of_direct_absorption_at_1_per_μm_eV": 5.61, "onset_above_band_gap_eV": 0.09, "onset_of_direct_absorption_at_10_per_μm_eV": 5.75, "direct_absorption_at_589_nm_per_μm": 0, "efficiency_of_an_ideal_solar_cell_0.5_μm_thick_by_direct_absorption_percent": 0.0}, "ground_state": {"method": "r²SCAN+rVV10", "program": "dft", "energy_above_hull_meV_per_atom": 8, "magnetic_order": "none"}, "notes_on_the_results": {"notes": ["Every transition is moved up by 0.94 eV, which makes the least direct gap 5.58 eV, as in HSE06. The band gap in HSE06 is 5.51 eV, and without phonons nothing is absorbed between the two.", "The transition across r²SCAN+rVV10's least direct gap, at Γ, is weak: its Kane energy 2|p|²/m is 0.62 eV, as a mean over polarisations (0.00 across c and 1.9 along c). The first transition at that point whose mean Kane energy is 1 eV or more lies 0.50 eV higher.", "Some polarisation reaches 1 per μm at 5.58 eV, and at 5.69 eV all of them do, a spread of 0.11 eV. By axis, it is first reached at 5.69 eV across c and 5.58 eV along c.", "Up to 13 eV, the mean ε₂, smoothed by 0.1 eV, has peaks of 5.0 at 6.5 eV, 3.6 at 8.8 eV and 4.5 at 10.2 eV.", "Spin–orbit coupling, which is left out, narrows the least direct gap by 0.07 eV, and may move the onsets by as much.", "The remaining notes are on the crystal's structure and ground state.", "The crystal lies 8 meV per atom above another structure of this formula, one from OQMD in space group P2_1/c."]}, "run_times": {"this_property": ["HSE06 single point with band energies (9 atoms, 3×3×3 k-mesh, bands at 3 k-points): 10 s on 16 vCPUs (AMD EPYC).", "r²SCAN+rVV10 single point with independent-particle optics (9 atoms, 4×4×4 k-mesh, 90 bands, k·p interpolation between the k-points): 31 s on 4 vCPUs (AMD EPYC).", "r²SCAN+rVV10 single point with independent-particle optics (9 atoms, 4×4×4 k-mesh, 1 k-point for the optics, 29 empty bands): 15 s on 4 vCPUs (AMD EPYC).", "Together these used 5.7 vCPU-minutes."]}}